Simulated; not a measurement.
{"formula": "CuBe2GaS4", "space_group": "I-42m", "property": "surface energy and band edges", "of": {"face": "(1 1 0)", "terminations": ["CuGaS2, with Be2S2 at 1.79 Å beneath it as cut", "Be2S2, with CuGaS2 at 1.79 Å beneath it as cut"]}, "method": {"name": "r²SCAN on a slab, with HSE06 for the band edges that are marked so", "program": "dft", "known_error": "In our tests on ten faces, ionisation energies were on average 0.4 eV off in HSE06 and 0.8 in r²SCAN, and up to 1.1 and 1.7 too low (MgO), and seven faces' affinities 0.3 and 0.4 eV off on average, and up to 0.9 and 1.2; the surface energy is untested."}, "notes": ["The band edges are the crystal's own, and leave out the face's states in the gap, which either side may hold.", "The cut breaks 5.5 Be–S (2.14 Å), 2.7 Cu–S (2.27 Å) and 2.7 Ga–S (2.27 Å) bonds per nm², for the two new faces together.", "The slab's two sides differ, so its energy and stress are their means, and any pair of numbers is in the order of the terminations.", "The slab is bare and stoichiometric. A learned potential (PET-OMat) chose its cut and starting positions, from which r²SCAN relaxed it, with its middle held. A reconstruction may have been missed.", "The remaining notes are on the crystal's structure and ground state.", "r²SCAN puts Cu's and Ag's filled d levels too high, so such a compound's gap is typically 0.6 to 1.1 eV too narrow, and can close."], "values": {"mean_surface_energy_J_per_m2": 0.61, "ionisation_energy_eV": [5.54, 5.86], "electron_affinity_eV": [3.06, 3.38], "ionisation_energy_hse06_eV": [6.13, 6.5], "electron_affinity_hse06_eV": [2.72, 3.09], "filled_surface_states_above_valence_top_eV": 0.27, "empty_surface_states_below_conduction_bottom_eV": 0.24, "mean_tensile_surface_stress_averaged_over_directions_N_per_m": 0.2, "outer_atoms_move_out_from_slab_middle_A": [{"Ga": -0.47, "Cu": -0.45, "S": 0.04}, {"S": {"least": 0.06, "greatest": 0.29}, "Be": -0.43}]}, "structure": {"cell": {"a": 5.076, "c": 10.202}, "sites": [["Cu", "2a", 0, 0, 0], ["Be", "4d", 0, 0.5, 0.25], ["Ga", "2b", 0, 0, 0.5], ["S", "8i", 0.2495, 0.2495, 0.1363]], "relaxed_in": "r²SCAN", "starting_structure": "a calculated one, made by putting other elements into a structure from the Materials Project or the Crystallography Open Database and relaxing it with the learned potential PET-OMat", "slab": {"atoms": 40, "thickness_A": 17.9, "surface_cell": {"a": 6.24, "b": 6.24, "gamma": 109.7}}}, "ground_state": {"method": "r²SCAN", "program": "dft", "energy_above_hull_meV_per_atom": 27, "magnetic_order": "none"}, "run_times": {"this_property": ["The learned potential PET-OMat, first guess at the structure, which DFT may not use (8 atoms): 14 s on 4 vCPUs (AMD EPYC).", "The learned potential PET-OMat, screening and relaxations of candidate slabs, 3 runs (at most 128 atoms): from 63 s (1 face) to 5.8 min (13 faces) on 16 vCPUs (AMD EPYC), summing to 8.1 min.", "r²SCAN single point, 7 runs (cell with vacuum): from 20 s (48 atoms, 6 k-points) to 51 s (72 atoms, 8 k-points) on 16 vCPUs (AMD EPYC), summing to 3.6 min.", "r²SCAN single point, 6 runs: from 11 s (8 atoms, 112 k-points) to 38 s (24 atoms, 16 k-points, cell with vacuum) on 4 vCPUs (AMD EPYC), summing to 2.2 min.", "r²SCAN relaxation in a fixed cell, 6 runs (cell with vacuum): from 17 s (24 atoms, 9 k-points, 6 steps) to 83 s (72 atoms, 8 k-points, 5 steps) on 16 vCPUs (AMD EPYC), summing to 4.3 min.", "r²SCAN single point with band energies, 3 runs (cell with vacuum): from 39 s (40 atoms, 16 k-points, bands at 13 k-points) to 2.3 min (80 atoms, 8 k-points, bands at 18 k-points) on 16 vCPUs (AMD EPYC), summing to 4.7 min.", "r²SCAN single point with band energies (8 atoms, 75 k-points, bands at 1 k-point): 6 s on 4 vCPUs (AMD EPYC).", "HSE06 single point with band energies (8 atoms, 75 k-points, bands at 3 k-points): 13 s on 16 vCPUs (Intel Xeon).", "HSE06 single point, 3 runs (cell with vacuum): from 1.9 min (24 atoms, 4 k-points) to 36 min (48 atoms, 6 k-points) on 16 vCPUs (AMD EPYC), summing to 47 min.", "Together these used 18 vCPU-hours.", "These runs were for 3 cuts of its faces together."]}}